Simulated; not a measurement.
{"formula": "La2Pd5Cu2In", "space_group": "P4/mbm", "property": "orbital make-up of the electronic states", "method": {"name": "r²SCAN, with Löwdin's projections of the states", "program": "our DFT code", "known_error": "In our tests on 61 crystals, our DFT code and VASP agreed within 0.05 eV on a centre and 1 point on a share nine times in ten, but another choice of orbitals often changes a share by 10 to 60% of itself, and typically moves a centre by 0.1 eV, or by 0.3 for an early metal's d and 0.7 for a metal's p."}, "notes": ["Our DFT code projects the states on free atoms' orbitals, made orthogonal by Löwdin's method, and our own script averages over energy, so counts and shares are approximate.", "A shell's centre is the mean energy of the middle 80% of its filled states, over all its element's atoms, and its marks are the means around their 10% and 90% points. Its count includes its share of the bonds, so a formally empty shell has one too.", "Energies are from the Fermi level, and states are counted down to −12 eV, or −17 for La 5d, In 5s and In 5p. A shell may have gaps between its marks, so its centre is a mean and needn't be a level. Weight in a distant band can pull a mark far out, and the centre too.", "Densities of states are of both spins, and are converged to about 5%, except beside narrow peaks and in dips. Those at the Fermi level are averaged over about 0.1 eV, so beside a steep edge they take in its tail.", "The rest of the states lies in shells that aren't named, such as most elements' outer s, or in no orbital, as between the atoms. Most metals' empty p shells aren't projected on, so their neighbours' counts and shares take in part of that weight.", "The d shell of La is wide enough to take in part of the neighbours' states, so its weight in the filled states and at the Fermi level can be too high.", "The f shell of La is empty in the free atom, so its count is mixed in from other states, and its weight in the filled states and at the Fermi level depends much on the projection.", "These states are calculated without spin–orbit coupling, which would split In 5p."], "values": {"filled_shells": {"La 5d": {"electrons_per_atom": 2.1, "centre_eV": -3.23, "lower_mark_eV": -5.3, "upper_mark_eV": -0.6}, "La 4f": {"electrons_per_atom": 0.2, "centre_eV": -2.57, "lower_mark_eV": -4.4, "upper_mark_eV": -0.5}, "Pd 4d": {"electrons_per_atom": 9.3, "centre_eV": -3.2, "lower_mark_eV": -4.7, "upper_mark_eV": -1.9}, "Cu 3d": {"electrons_per_atom": 9.7, "centre_eV": -3.26, "lower_mark_eV": -4.5, "upper_mark_eV": -2.0}, "In 5s": {"electrons_per_atom": 1.2, "centre_eV": -5.83, "lower_mark_eV": -7.4, "upper_mark_eV": -1.7}, "In 5p": {"electrons_per_atom": 2.2, "centre_eV": -2.46, "lower_mark_eV": -5.0, "upper_mark_eV": -0.3}}, "states_at_the_fermi_level_per_eV_per_atom": 0.33, "mean_states_per_eV_per_atom_in_ranges_from_the_fermi_level": {"−1.5 to 0 eV": 0.38, "−0.3 to 0 eV": 0.32, "0 to 0.3 eV": 0.38, "0 to 1.5 eV": 0.57}, "shares_at_the_fermi_level_percent": {"La 5d": 28, "Pd 4d": 23, "In 5p": 18, "Cu 3d": 4, "La 4f": 3, "In 5s": 2, "the rest": 23}, "states_at_the_fermi_level_per_eV_per_atom_of_its_element": {"La 5d": 0.46, "La 4f": 0.044, "Pd 4d": 0.15, "Cu 3d": 0.059, "In 5s": 0.06, "In 5p": 0.58}}, "structure": {"cell": {"a": 9.706, "c": 3.879}, "sites": [["La", "4g", 0.1763, 0.6763, 0], ["Pd", "2c", 0, 0.5, 0.5], ["Pd", "8j", 0.0657, 0.2098, 0.5], ["Cu", "4g", 0.3787, 0.8787, 0], ["In", "2a", 0, 0, 0]], "relaxed_in": "r²SCAN", "starting_structure": "a calculated one from the Alexandria database"}, "ground_state": {"method": "r²SCAN", "program": "our DFT code", "energy_above_hull_meV_per_atom": 19, "magnetic_order": "none"}, "notes_on_the_results": {"notes": ["Within 1.5 eV of the Fermi level the density of states, per eV and atom and averaged over about 0.1 eV, is highest (0.96) at +1.35 eV. Within 1.5 eV of the Fermi level it is lowest (0.28) at −0.80 eV."]}, "run_times": {"this_property": ["Our DFT code, r²SCAN single point with density of states (20 atoms, 144 k-points, 833-point k-mesh for the density of states): 80 s on 16 vCPUs (Intel Xeon)."]}}